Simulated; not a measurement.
{"material": "amorphous Nd₀.₉Si₀.₁O₁.₅₅ on GaN", "family": "amorphous insulators on GaN and silicon carbide", "design": {"channel": "GaN", "host": "Nd", "guest": "Si", "share": 0.1, "nitrogen": 0}, "what": "one cell of amorphous Nd₀.₉Si₀.₁O₁.₅₅", "formula": "Nd34O59Si4", "method": "Quenched from the melt with the learned potential PET-MAD, which also gave the vibrations, and relaxed with its cell in r²SCAN (our DFT code). The gap with vibrations is from one snapshot, so its difference from the gap at rest is noisy. A gap is at Γ. It passes over one filled level for every 20 anions, and up to as many empty ones that are spread over fewer than ten atoms. The optical permittivity is from r²SCAN in VASP.", "check_against_measurements": {"summary": "Barriers for holes were compared with 18 photoemission values from three groups, mostly of simple oxides on GaN. A change of insulator within one group's values was 0.63 eV off, against 1.03 eV for predicting no change, but among the metal oxides alone it was hardly better than predicting no change. Barriers for electrons failed the same check (1.6 eV off, no better than no change), and oxynitrides, the interface's own dipole and the other properties are unchecked.", "properties": {"barrier for holes": {"bar": "missed, with an error in a change of 0.63 eV, where 0.5 was allowed and predicting no change gives 1.03", "least_change_taken_as_resolved": "0.65 eV"}}, "failed": {"barrier for electrons": "an error in a change of 1.63 eV, against a bar of 0.50 and 1.60 for predicting no change"}}, "known_limit": "Against 12 measured cases on GaN and SiC, ten of this method's conduction edges were within about 0.8 eV, as often high as low. MgO's was about 3 eV too low, and that of an oxide of Al and Ti 1.5 eV too high. So a change in the barrier for electrons between insulators was no better than predicting none. Where our DFT code holds a lanthanide's 4f shell in the core, it uses pslibrary's PAW files with an added f projector. That projector was set by agreement with VASP, so a repeat in VASP isn't wholly independent.", "caveats": ["The learned potential treated Nd as La. DFT has Nd with its 4f shell in the core, so the edges leave out any 4f levels.", "By our own rule, a cell is partly crystallised if its cations' strongest Bragg peak is over half a perfect crystal's. Glassy ones have 0.15 to 0.4 of it, and some lie between.", "The hybrid's gaps of these glasses can miss those of real films by about 2 eV either way. Silica's is 9.9 eV against a measured 8.9 (Afanas'ev and Stesmans, 2000), and MgO's barriers on GaN are 2.3 eV for holes and 0.1 for electrons, against a measured 1.2 and 2.8 (Supardan and colleagues, 2019)."], "quench_ps": 13.8, "partly_crystallised": false, "density_g_cm3": 6.39, "optical_permittivity_zz": 3.985, "gap_ev": {"r2scan": 3.98, "hse06": 4.936, "dielectric_dependent_pbe0": 5.68, "dielectric_dependent_pbe0_with_vibrations": 5.331}, "cations": {"Nd": {"anions_around": 6.471, "median_bond_angstrom": 2.413}, "Si": {"anions_around": 4.0, "median_bond_angstrom": 1.629}}, "largest_force_left_ev_angstrom": 0.037, "structure_from_learned_potential": {"lattice_angstrom": [[11.801, 0.0, 0.0], [0.0, 11.801, 0.0], [0.0, 0.0, 11.801]], "sites_fractional": [["O", 0.3361, 0.629, 0.624], ["Nd", 0.2374, 0.6769, 0.9156], ["Nd", 0.0626, 0.3099, 0.3643], ["Nd", 0.063, 0.8732, 0.1265], ["O", 0.5722, 0.1884, 0.8669], ["O", 0.4282, 0.589, 0.9162], ["O", 0.7356, 0.6287, 0.2214], ["Nd", 0.3674, 0.1977, 0.844], ["O", 0.2308, 0.766, 0.0944], ["Nd", 0.9584, 0.4853, 0.1128], ["O", 0.3031, 0.9564, 0.5025], ["Si", 0.4214, 0.6368, 0.5152], ["Nd", 0.7, 0.6164, 0.6359], ["O", 0.4252, 0.2854, 0.6784], ["O", 0.2422, 0.3466, 0.4644], ["O", 0.4652, 0.7322, 0.2047], ["O", 0.7789, 0.0743, 0.658], ["Nd", 0.7475, 0.379, 0.8935], ["O", 0.8951, 0.3377, 0.2311], ["O", 0.0006, 0.3564, 0.9606], ["O", 0.9933, 0.9448, 0.6508], ["Nd", 0.7989, 0.7244, 0.0476], ["O", 0.4696, 0.7634, 0.4888], ["Nd", 0.0933, 0.9158, 0.4637], ["O", 0.3608, 0.4694, 0.1796], ["Nd", 0.6266, 0.7585, 0.3232], ["Nd", 0.3338, 0.8379, 0.3326], ["O", 0.9654, 0.696, 0.1666], ["O", 0.1153, 0.5783, 0.758], ["Nd", 0.9953, 0.7378, 0.7385], ["O", 0.9422, 0.8317, 0.9312], ["O", 0.5818, 0.2748, 0.4746], ["O", 0.8194, 0.491, 0.5229], ["O", 0.1573, 0.2031, 0.7191], ["Nd", 0.7965, 0.9039, 0.5383], ["Nd", 0.5064, 0.8891, 0.0656], ["Si", 0.6453, 0.1009, 0.9449], ["O", 0.3448, 0.5954, 0.4066], ["O", 0.1582, 0.7388, 0.3726], ["Nd", 0.4418, 0.4751, 0.7385], ["O", 0.5954, 0.0797, 0.0724], ["O", 0.5218, 0.5444, 0.5354], ["O", 0.6014, 0.713, 0.9749], ["Nd", 0.5409, 0.5543, 0.1178], ["Nd", 0.5332, 0.2592, 0.1385], ["Nd", 0.2736, 0.1698, 0.565], ["Nd", 0.1575, 0.5749, 0.5244], ["O", 0.4195, 0.8084, 0.8843], ["O", 0.9308, 0.0193, 0.138], ["Nd", 0.527, 0.0896, 0.3945], ["O", 0.6415, 0.9732, 0.8931], ["O", 0.6702, 0.9483, 0.3872], ["O", 0.0678, 0.5123, 0.3246], ["O", 0.4286, 0.9794, 0.235], ["O", 0.772, 0.1551, 0.9576], ["Nd", 0.7365, 0.3543, 0.3539], ["Nd", 0.9848, 0.1725, 0.0345], ["Si", 0.8978, 0.3935, 0.578], ["O", 0.5769, 0.4202, 0.2629], ["O", 0.8232, 0.5411, 0.975], ["O", 0.3195, 0.0358, 0.7447], ["O", 0.6826, 0.8593, 0.1522], ["O", 0.174, 0.9555, 0.2756], ["Nd", 0.8296, 0.9629, 0.8287], ["Nd", 0.0895, 0.3899, 0.7866], ["Nd", 0.92, 0.6732, 0.3634], ["Si", 0.505, 0.7001, 0.8775], ["O", 0.5177, 0.055, 0.5916], ["O", 0.1457, 0.5423, 0.0502], ["O", 0.8809, 0.2817, 0.4954], ["O", 0.0125, 0.7039, 0.5465], ["O", 0.4025, 0.2177, 0.2988], ["O", 0.1324, 0.258, 0.178], ["O", 0.9736, 0.1002, 0.8441], ["O", 0.5466, 0.6786, 0.7497], ["O", 0.1508, 0.0421, 0.0213], ["Nd", 0.2447, 0.3737, 0.0559], ["Nd", 0.4223, 0.3948, 0.3889], ["Nd", 0.2174, 0.6131, 0.2248], ["Nd", 0.9669, 0.1495, 0.6407], ["O", 0.634, 0.4317, 0.741], ["O", 0.1701, 0.8121, 0.7963], ["O", 0.0949, 0.1294, 0.4832], ["O", 0.3628, 0.2099, 0.0421], ["O", 0.7956, 0.7882, 0.7061], ["O", 0.7455, 0.7194, 0.4753], ["Nd", 0.2658, 0.1039, 0.1885], ["Nd", 0.4204, 0.8991, 0.6584], ["O", 0.0332, 0.4193, 0.5731], ["Nd", 0.7636, 0.0226, 0.2215], ["O", 0.8756, 0.3537, 0.709], ["Nd", 0.142, 0.9982, 0.8273], ["Nd", 0.6214, 0.216, 0.6537], ["O", 0.9173, 0.8771, 0.3774], ["O", 0.6675, 0.1841, 0.2753], ["O", 0.5993, 0.3978, 0.0147], ["O", 0.2827, 0.3835, 0.859]]}, "structure_after_r2scan": {"lattice_angstrom": [[11.769, -0.126, -0.139], [-0.126, 11.724, 0.211], [-0.139, 0.211, 11.231]], "sites_fractional": [["O", 0.3394, 0.6122, 0.6423], ["Nd", 0.2405, 0.6798, 0.899], ["Nd", 0.0676, 0.3151, 0.3641], ["Nd", 0.0621, 0.8728, 0.118], ["O", 0.5528, 0.1711, 0.8689], ["O", 0.4219, 0.5914, 0.9246], ["O", 0.7259, 0.6274, 0.2282], ["Nd", 0.356, 0.2033, 0.8424], ["O", 0.2268, 0.7731, 0.0775], ["Nd", 0.9694, 0.4914, 0.108], ["O", 0.2857, 0.9593, 0.5019], ["Si", 0.4193, 0.6322, 0.5257], ["Nd", 0.7075, 0.6059, 0.6443], ["O", 0.4228, 0.2924, 0.6698], ["O", 0.2487, 0.3299, 0.4483], ["O", 0.4511, 0.7295, 0.2124], ["O", 0.7761, 0.0697, 0.66], ["Nd", 0.7594, 0.3803, 0.8999], ["O", 0.899, 0.3361, 0.2187], ["O", 0.9845, 0.3579, 0.9538], ["O", 0.9871, 0.9489, 0.6494], ["Nd", 0.7896, 0.7257, 0.0579], ["O", 0.4559, 0.7658, 0.4985], ["Nd", 0.085, 0.9173, 0.4589], ["O", 0.3653, 0.475, 0.191], ["Nd", 0.6145, 0.7541, 0.3369], ["Nd", 0.3297, 0.8473, 0.3398], ["O", 0.9578, 0.6998, 0.1631], ["O", 0.11, 0.5841, 0.7561], ["Nd", 0.0018, 0.7457, 0.7362], ["O", 0.9955, 0.8476, 0.9119], ["O", 0.5932, 0.2723, 0.4755], ["O", 0.8311, 0.4989, 0.5115], ["O", 0.1544, 0.2043, 0.7206], ["Nd", 0.7969, 0.8979, 0.5488], ["Nd", 0.5042, 0.8857, 0.0707], ["Si", 0.6443, 0.096, 0.9474], ["O", 0.3385, 0.586, 0.416], ["O", 0.1647, 0.7425, 0.3698], ["Nd", 0.4564, 0.4686, 0.7548], ["O", 0.5999, 0.0722, 0.0822], ["O", 0.5284, 0.5489, 0.5375], ["O", 0.5983, 0.713, 0.9869], ["Nd", 0.542, 0.55, 0.1211], ["Nd", 0.5385, 0.2523, 0.1343], ["Nd", 0.2702, 0.1631, 0.5619], ["Nd", 0.1573, 0.5891, 0.5258], ["O", 0.4259, 0.8098, 0.8746], ["O", 0.8963, 0.9909, 0.0804], ["Nd", 0.5348, 0.0896, 0.3965], ["O", 0.6537, 0.9669, 0.9017], ["O", 0.66, 0.938, 0.3994], ["O", 0.0692, 0.52, 0.3205], ["O", 0.4229, 0.9836, 0.2296], ["O", 0.7631, 0.1719, 0.9481], ["Nd", 0.7435, 0.3447, 0.3476], ["Nd", 0.9819, 0.1734, 0.0378], ["Si", 0.9077, 0.3997, 0.573], ["O", 0.5813, 0.409, 0.2593], ["O", 0.8209, 0.5498, 0.9801], ["O", 0.3118, 0.0397, 0.7568], ["O", 0.6749, 0.8526, 0.1657], ["O", 0.1649, 0.9585, 0.2717], ["Nd", 0.8406, 0.9666, 0.8467], ["Nd", 0.0914, 0.3907, 0.7867], ["Nd", 0.9086, 0.6707, 0.3642], ["Si", 0.5065, 0.6986, 0.8793], ["O", 0.4984, 0.0577, 0.5945], ["O", 0.1521, 0.5428, 0.0444], ["O", 0.8908, 0.2876, 0.4898], ["O", 0.0103, 0.7191, 0.536], ["O", 0.4092, 0.2163, 0.3], ["O", 0.1331, 0.262, 0.1747], ["O", 0.9721, 0.1106, 0.8439], ["O", 0.5556, 0.6659, 0.754], ["O", 0.1459, 0.0538, 0.0233], ["Nd", 0.2555, 0.379, 0.063], ["Nd", 0.4315, 0.3897, 0.3974], ["Nd", 0.2302, 0.62, 0.2206], ["Nd", 0.9627, 0.1509, 0.6371], ["O", 0.6485, 0.4221, 0.7369], ["O", 0.1961, 0.8207, 0.7539], ["O", 0.0871, 0.1284, 0.4757], ["O", 0.363, 0.2147, 0.0448], ["O", 0.8037, 0.7779, 0.7246], ["O", 0.7474, 0.7163, 0.4813], ["Nd", 0.2645, 0.1095, 0.1929], ["Nd", 0.3913, 0.8949, 0.6696], ["O", 0.0449, 0.4247, 0.5691], ["Nd", 0.7709, 0.006, 0.2323], ["O", 0.886, 0.3579, 0.7104], ["Nd", 0.1344, 0.9956, 0.828], ["Nd", 0.6142, 0.2053, 0.6635], ["O", 0.9032, 0.8913, 0.3654], ["O", 0.6838, 0.1735, 0.2782], ["O", 0.5875, 0.4001, 0.0009], ["O", 0.2825, 0.3891, 0.8589]]}, "run_times": ["r²SCAN and HSE06 on the channel's crystal in our DFT code (4 atoms): 11 s on 16 vCPUs (Intel Xeon).", "melt, quench and vibrations of the glass with PET-MAD, 6 runs (97 atoms): 2,297 to 3,322 s each on 4 vCPUs (AMD EPYC).", "r²SCAN relaxation of the glass in our DFT code, 6 runs (97 atoms): 269 to 788 s each on 16 vCPUs (Intel Xeon).", "levels of the glass in our DFT code, once with HSE06 and twice with dielectric-dependent PBE0, 6 runs (97 atoms): 354 to 674 s each on 16 vCPUs (Intel Xeon).", "melt and quench of the insulator on the channel with PET-MAD, 10 runs (279 atoms): 1,305 to 2,362 s each on 16 vCPUs (AMD EPYC).", "r²SCAN relaxation of the stack in our DFT code, 10 runs (369 atoms): 672 to 2,217 s each on 16 vCPUs (Intel Xeon)."]}